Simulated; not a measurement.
{"formula": "CaHf7O15", "space_group": "P-1", "property": "spin–orbit splittings at the band edges", "method": {"name": "r²SCAN with spin–orbit coupling", "program": "dft", "known_error": "In our tests on 11 semiconductors with no atom heavier than tellurium, r²SCAN's split-off energies were typically 5% under the measured ones (in Carrier and Wei, arXiv:cond-mat/0403409), while its gaps are usually too narrow, and its spin splittings have had only one test against measurement (Sakano et al., arXiv:1205.3005)."}, "notes": ["The bands, and so the gap, were made self-consistent with spin–orbit coupling, with no atom moved.", "The crystal has an inversion, which with time reversal keeps every level twofold, so no band's spins are split.", "The remaining notes are on the crystal's structure and ground state.", "The gap in r²SCAN is typically 20 to 30% too narrow, by our tests."], "values": {"r²SCAN_gap_without_the_coupling_eV": 4.6, "r²SCAN_gap_with_the_coupling_eV": 4.59, "valence_top_at": "Γ", "conduction_bottom_at": "Γ", "valence_spin_splitting_meV": 0, "valence_spin_splitting_coefficient_α_eV_Å": 0, "conduction_spin_splitting_meV": 0, "conduction_spin_splitting_coefficient_α_eV_Å": 0}, "structure": {"cell": {"a": 7.09, "b": 7.469, "c": 10.26, "alpha": 92.96, "beta": 90.2, "gamma": 90.66}, "sites": [["Ca", "2i", 0.005, 0.2736, 0.2438], ["Hf", "2i", 0.0063, 0.234, 0.7395], ["Hf", "2i", 0.242, 0.0217, 0.99], ["Hf", "2i", 0.2412, 0.0274, 0.4768], ["Hf", "2i", 0.2528, 0.4813, 0.512], ["Hf", "2i", 0.2544, 0.4807, 0.9893], ["Hf", "2i", 0.4844, 0.2359, 0.7352], ["Hf", "2i", 0.4976, 0.7743, 0.7615], ["O", "2i", 0.027, 0.9718, 0.1184], ["O", "2i", 0.0341, 0.555, 0.1181], ["O", "2i", 0.0354, 0.9691, 0.6149], ["O", "2i", 0.0434, 0.5587, 0.3884], ["O", "2i", 0.24, 0.2495, 0.6201], ["O", "2i", 0.2478, 0.2385, 0.8635], ["O", "2i", 0.253, 0.8481, 0.3169], ["O", "2i", 0.2729, 0.2596, 0.1066], ["O", "2i", 0.2727, 0.7503, 0.9205], ["O", "2i", 0.2794, 0.2542, 0.3706], ["O", "2i", 0.2802, 0.6515, 0.6679], ["O", "2i", 0.4476, 0.9718, 0.6222], ["O", "2i", 0.4567, 0.5958, 0.4069], ["O", "2i", 0.4725, 0.5493, 0.1257], ["O", "2i", 0.4797, 0.9806, 0.126]], "relaxed_in": "r²SCAN", "starting_structure": "a calculated one from the Open Quantum Materials Database"}, "ground_state": {"method": "r²SCAN", "program": "dft", "energy_above_hull_meV_per_atom": 64, "magnetic_order": "none"}, "notes_on_the_results": {"notes": ["Without the coupling, neither edge is a threefold level that lies clear of the other bands, so no split-off energy is given."]}, "run_times": {"this_property": ["r²SCAN+SOC single point with band energies (46 atoms, 18 k-points, with a search for the band edges over many further k-points): 73 s on 16 vCPUs (AMD EPYC)."]}}